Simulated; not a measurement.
{"formula": "SrV4O10", "space_group": "P-1", "property": "vacancy", "of": {"defect": "O vacancy", "site": ["O", "2i", 0.0836, 0.9644, 0.8447], "charge": 0}, "method": {"name": "r²SCAN+U (U = 1 eV on V) supercell, relaxed in a fixed cell", "program": "dft"}, "notes": ["It is in a ferromagnetic supercell of 90 atoms that repeats every 10.9 Å.", "With a U, the energy of elemental O has a shift that is fitted to measured formation enthalpies.", "In the compound the chemical potential of O is at most its element's, and wherever it is lower, the vacancy costs less by as much.", "Only the neutral defect was calculated, though in a crystal with a gap a charged one may cost less.", "An element's sites are numbered in the order in which the structure lists them.", "The remaining notes are on the crystal's structure and ground state.", "r²SCAN+U can choose the wrong magnetic order, or give one to a crystal that really has none.", "A U can give moments to a compound with one d electron that really has none, as it does the metal SrVO₃, and VO₂, whose ions really pair."], "caution": "The crystal's structure or ground state is in some doubt; see the notes after the results.", "values": {"formation_energy_with_its_atom_put_in_its_element_eV": 3.03, "element_as": "O₂'s fitted energy", "change_of_net_moment_muB": 2.0}, "structure": {"cell": {"a": 6.155, "b": 7.34, "c": 8.951, "alpha": 89.88, "beta": 87.73, "gamma": 72.61}, "sites": [["Sr", "2i", 0.1812, 0.2065, 0.0158], ["V", "2i", 0.1188, 0.9655, 0.6609], ["V", "2i", 0.1335, 0.4709, 0.6604], ["V", "2i", 0.4578, 0.3808, 0.3394], ["V", "2i", 0.4736, 0.8872, 0.3359], ["O", "2i", 0.075, 0.4938, 0.8424], ["O", "2i", 0.0836, 0.9644, 0.8447], ["O", "2i", 0.1564, 0.9655, 0.397], ["O", "2i", 0.1743, 0.4532, 0.4095], ["O", "2i", 0.198, 0.1934, 0.6458], ["O", "2i", 0.2044, 0.7052, 0.6292], ["O", "2i", 0.4344, 0.3631, 0.1625], ["O", "2i", 0.4506, 0.9186, 0.1544], ["O", "2i", 0.4698, 0.8777, 0.6019], ["O", "2i", 0.4704, 0.3874, 0.6327]], "relaxed_in": "r²SCAN+U (U = 1 eV on V)", "starting_structure": "a calculated one from the Materials Project"}, "ground_state": {"method": "r²SCAN+U", "program": "dft", "energy_above_hull_meV_per_atom": 0, "magnetic_order": "ferromagnetic", "kind_of_order_is_decided_in_this_method": false}, "notes_on_the_results": {"notes": ["Of the sites that DFT relaxed, the cheapest is O2.", "Relaxing moves the nearest atom, V, by 0.56 Å outwards. The distances that shorten by 0.4 Å or more, to under 3.6 Å, are 1 O–V from 2.36 to 1.80 Å and 1 V–V from 3.51 to 3.10 Å.", "The crystal's gap in r²SCAN+U is 1.21 eV, and the vacancy leaves no level deep in it, and no free electrons or holes. Its filled levels lie up to about 0.2 eV above the valence band, so any electrons that it frees lie there or lower.", "Taken as a simple anion's, the vacancy frees two electrons. A U can hold them on single atoms, so relaxations were started with them on chosen atoms, and with none chosen. In the lowest, they go mainly to 1 V at 1.7 Å and 1 V at 4.7 Å from the empty site. The moment within those atoms' spheres is 0.7 to 0.9 μB, against 0.1 in the crystal. Every start ended in that state. Other placements may be lower.", "A learned potential (PET-OMat) gave DFT its first guesses. It also pushed the atoms around this vacancy to look for other minima, and the lowest that it reached in that way led DFT to the same energy as another starting structure. Also relaxed: O1, 0.19 eV higher (its largest move is V's 0.56 Å and its shortest new contact is O–V at 1.79 Å); O7, 0.37 eV higher (its largest move is V's 0.53 Å and its shortest new contact is O–V at 2.02 Å); O8, 0.75 eV higher (its largest move is O's 0.57 Å, its shortest new contact is O–V at 1.87 Å and its highest filled level lies about 0.5 eV above the valence band); O10, whose vacancy moves to a neighbouring O7 site, 1.32 eV higher. O6 and O9 don't count, since on relaxing a neighbour moves into the vacancy. Further sites were relaxed only with that potential, which puts O4, O5 and O3 higher, though it can misrank them.", "The remaining notes are on the crystal's structure and ground state.", "The magnetic order is undecided, since the lowest states are too close to rank with confidence."]}, "run_times": {"this_property": ["The learned potential PET-OMat, relaxations of a supercell with a vacancy (89 atoms, 10 defect positions): 6.8 min on 16 vCPUs (AMD EPYC).", "r²SCAN+U relaxation in a fixed cell, 38 runs (8 k-points, spin-polarised): from 2.2 min (89 atoms, 8 steps) to 8.7 min (89 atoms, 20 steps) on 16 vCPUs, summing to 3.1 h.", "r²SCAN+U single point, 4 runs (spin-polarised): from 15 s (30 atoms, 24 k-points) to 3.6 min (89 atoms, 3×3×3 k-mesh) on 16 vCPUs (AMD EPYC), summing to 7.8 min.", "Together these used 53 vCPU-hours.", "Its runs, timed or not, include those on the perfect crystal, but not any shared ones behind its element's energy."]}}